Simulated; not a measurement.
{"formula": "Ti4GaAl", "space_group": "P4/mmm", "property": "plasma frequency and Fermi velocity", "method": {"name": "r²SCAN", "program": "The DFT code and BoltzTraP2 26.3.1", "known_error": "In our tests on 28 metals, its plasma frequencies missed the measured ones by 13% in the median and were mostly too high, most of all in the magnets Fe and FeSn, at 1.7 and 2.6 times the measured."}, "notes": ["BoltzTraP2 interpolated the bands from 507 irreducible k-points. The sums over the Fermi surface are at 300 K, without spin–orbit coupling. The plasma frequency is Drude's, unscreened. All electrons are taken to have one mean free path λ, which isn't calculated. Correlations that make electrons heavier are left out."], "structure": {"cell": {"a": 3.181, "c": 9.709}, "sites": [["Ti", "2g", 0, 0, 0.3306], ["Ti", "2h", 0.5, 0.5, 0.1617], ["Ga", "1a", 0, 0, 0], ["Al", "1d", 0.5, 0.5, 0.5]], "relaxed_in": "r²SCAN", "starting_structure": "a calculated one from the Open Quantum Materials Database"}, "values": {"plasma_frequency_eV": 3.59, "rms_fermi_velocity_1e5_m_per_s": 3.83, "resistivity_times_mean_free_path_1e-16_ohm_m2": 15.4, "lowest_plasma_frequency_eV": 1.49, "highest_plasma_frequency_eV": 4.27, "resistivity_times_mean_free_path_along_best_axis_1e-16_ohm_m2": 11.0, "resistivity_times_mean_free_path_along_worst_axis_1e-16_ohm_m2": 84.6}, "ground_state": {"method": "r²SCAN", "program": "dft", "energy_above_hull_meV_per_atom": 62, "magnetic_order": "none"}, "notes_on_the_results": {"notes": ["The plasma frequency is 4.27 eV in the ab plane and 1.49 along c, with a root mean square of 3.59. On their own k-mesh, these sums have 0.55 states per eV and atom at the Fermi level.", "The resistivity times λ is 11.0 × 10⁻¹⁶ Ω m² in the ab plane and 84.6 along c, with a harmonic mean of 15.4."]}, "run_times": {"this_property": ["r²SCAN single point with band energies, 4 runs (6 atoms, 432 k-points): from 9 s (bands at 84 k-points) to 35 s (bands at 320 k-points) on 4 vCPUs (Intel Xeon), summing to 1.8 min.", "r²SCAN single point with band energies (6 atoms, 432 k-points, bands at 507 k-points): 4 s on 16 vCPUs (AMD EPYC).", "BoltzTraP2, band interpolation and Boltzmann transport, 3 runs (6 atoms, 6 bands): from 3 s (84 irreducible k-points) to 4 s (507 irreducible k-points) on 4 vCPUs (AMD EPYC), summing to 10 s.", "Together these used 8.8 vCPU-minutes."]}}